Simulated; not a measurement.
{"material": "amorphous Si₄₀Al₃₆La₂₄ oxide", "nominal_atomic_percent": {"Al": 13.33, "La": 8.89, "O": 62.96, "Si": 14.81}, "how_its_cells_were_made": "The learned potential PET-MAD-S 1.6 cooled 6 melts of about 99 atoms (starting temperature 3600 to 4300 K) at 79 to 95 K/ps, with its pressure corrected to DFT's, to 45% of their starting temperature, and then to 300 K in a few ps. VASP, in r²SCAN+rVV10 without spin, then relaxed each glass's atoms and volume at 0 K. Springs kept the hot anions from pairing. So fast a quench leaves more disorder than a real glass has, and the composition may really crystallise or unmix.", "cell": "Number 1 of 6. One cell's values scatter about the glass's.", "atoms_in_the_cell": {"Al": 13, "La": 9, "O": 63, "Si": 15}, "structure": {"method": "A learned potential's quench, last relaxed in r²SCAN+rVV10 by our DFT code.", "cubic_cell_side_angstrom": 11.008, "positions_angstrom": {"Al": [[2.98, 3.09, 0.51], [0.68, 3.4, 1.32], [3.9, 3.02, 8.63], [10.81, 9.73, 6.26], [1.48, 0.4, 2.06], [9.63, 9.82, 1.52], [5.5, 1.36, 6.34], [4.76, 7.59, 6.69], [8.43, 0.79, 10.91], [9.19, 2.56, 8.23], [7.31, 3.83, 6.16], [3.24, 0.93, 4.28], [7.95, 10.32, 6.01]], "La": [[3.28, 8.24, 3.16], [0.76, 6.6, 1.12], [0.46, 0.62, 9.5], [10.06, 5.96, 5.85], [6.37, 3.53, 10.91], [8.76, 4.16, 2.88], [9.33, 8.42, 9.55], [5.43, 10.89, 9.03], [5.93, 0.1, 1.89]], "O": [[6.05, 2.77, 5.29], [6.73, 2.81, 2.65], [6.63, 7.79, 0.75], [9.07, 1.2, 9.27], [8.1, 10.78, 1.37], [5.59, 9.26, 3.19], [4.36, 10.22, 0.2], [6.84, 5.0, 7.36], [6.6, 1.15, 10.64], [7.1, 7.09, 3.31], [7.22, 5.26, 1.35], [4.57, 1.69, 3.33], [9.94, 10.58, 10.82], [1.89, 2.02, 4.32], [4.65, 4.51, 9.33], [0.38, 3.87, 3.01], [5.0, 7.57, 4.95], [0.65, 5.12, 7.79], [4.32, 3.96, 1.28], [10.97, 2.54, 7.89], [0.61, 3.84, 5.68], [8.29, 4.71, 5.01], [8.56, 2.55, 0.65], [8.24, 2.62, 6.86], [4.05, 0.66, 5.75], [3.98, 6.22, 7.43], [10.79, 8.18, 5.35], [8.97, 3.89, 9.43], [1.91, 2.07, 1.56], [6.6, 0.08, 6.84], [1.68, 10.63, 0.47], [9.94, 8.22, 0.71], [6.85, 9.14, 9.66], [10.11, 6.48, 3.52], [4.94, 6.41, 2.05], [10.16, 4.57, 0.87], [2.68, 8.2, 0.81], [2.59, 9.52, 9.41], [1.46, 7.6, 7.74], [0.05, 6.79, 9.77], [7.32, 6.54, 9.56], [3.69, 8.95, 7.13], [2.66, 5.83, 2.78], [0.14, 10.87, 5.03], [1.11, 10.06, 7.44], [4.81, 7.17, 9.85], [1.83, 4.4, 0.49], [2.52, 6.02, 9.56], [4.74, 4.36, 3.75], [6.3, 7.61, 7.46], [9.31, 9.9, 7.12], [9.53, 9.16, 3.18], [2.51, 3.22, 7.63], [2.71, 10.7, 3.11], [10.17, 2.13, 4.22], [0.98, 8.2, 2.98], [10.71, 0.27, 2.47], [5.15, 2.05, 7.93], [7.36, 8.85, 5.26], [8.53, 0.23, 4.57], [3.55, 2.19, 10.14], [10.99, 2.52, 10.85], [8.86, 6.82, 7.57]], "Si": [[6.31, 7.7, 10.17], [4.04, 5.1, 2.47], [2.88, 9.59, 0.04], [6.34, 8.24, 4.23], [7.32, 6.43, 7.87], [4.05, 5.98, 9.0], [10.55, 8.05, 3.7], [0.6, 2.92, 4.3], [2.28, 9.01, 7.88], [6.55, 6.62, 1.87], [5.52, 2.94, 3.71], [10.03, 0.47, 4.05], [9.65, 3.45, 10.81], [1.01, 3.6, 7.27], [1.17, 6.35, 8.75]]}}, "density": {"method": "The volume that VASP's r²SCAN+rVV10 gave after the learned potential's quench.", "known_error": "It was 4% from the measured density (root mean square) in 45 oxide glasses and dense films.", "g_per_cm3": 3.77}, "thermal_conductivity": {"method": "Calculated by the harmonic theory of Allen and Feldman, in r²SCAN+rVV10 without spin, by our plane-wave PAW DFT code. That relaxed the cell's atoms again at its volume, to 0.003 eV/Å, and found its force constants by perturbation theory, at 500 eV and Γ. They were interpolated to 4×4×4 wavevectors, with the long-ranged forces of the Born charges. A mode's diffusivity sums its couplings to the others by the heat flux, and we gave that sum's delta function a Gaussian's standard deviation of 1.4 meV, which is four spacings of the lower half of the modes. The modes have Bose–Einstein statistics, and the structure is frozen at every temperature. Anharmonicity, the long free paths of sound waves, any electrons' heat and a film's interfaces are left out.", "known_error": "It usually reads low, and it failed its check on films. For about 55 bulk oxide glasses at room temperature, it gave a median 0.8 of the measured value, and 0.65 to 1.1 for eight in ten. About a quarter of those were measured as diffusivities, which we multiplied by our own heat capacities. For 19 oxide and nitride films the median was 0.8 too, but that range was 0.5 to 1.6, and it predicted the changes between one laboratory's films no better than assuming none. In–Zn and In–Ga–Zn oxides read 0.45 to 0.75, and no oxide of Hf or Zr could be checked. Other temperatures are nearly unchecked, and the cold values can be much lower still, as Si₃N₄'s was at 100 K.", "cautions": ["Some of these results are doubtful; see the notes after them."], "at_300_k_w_per_m_k": 0.743, "along_x_y_and_z_at_300_k_w_per_m_k": [0.72, 0.654, 0.853], "by_temperature_w_per_m_k": {"100 K": 0.371, "150 K": 0.512, "200 K": 0.614, "250 K": 0.688, "300 K": 0.743, "400 K": 0.815, "500 K": 0.859, "600 K": 0.887}, "notes_on_the_results": {"cautions": ["In this cell, some interpolated modes away from Γ are imaginary, and are left out."]}}, "dielectric_response": {"method": "Perturbation theory in r²SCAN+rVV10 by our DFT code, on a shifted 2×2×2 mesh, with the ions' part from the harmonic modes at Γ. One soft mode can dominate that part in a cell.", "known_error": "These weren't themselves checked against measurements. In 356 oxide cells both constants were a median 2% above those of a method in VASP, whose static constant erred by about 25% against measured oxides. That one was 1.6 to 1.8 times too high for five of nine films with much La or Zr, and only 0.4 to 0.6 of the four highest measured constants, those of Nb₂O₅, SrTa₂O₆, LaLuO₃ and a bismuth borate.", "electronic_dielectric_constant": 2.91, "static_dielectric_constant": 10.7, "mean_born_charges_e": {"Al": 2.69, "La": 3.94, "O": -1.88, "Si": 3.2}}, "run_times": ["r²SCAN+rVV10 relaxation, perturbation theory with a field and Allen–Feldman sums in our DFT code (100 atoms): 508 s on 16 vCPUs (AMD EPYC)."]}